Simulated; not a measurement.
{"formula": "Gd3Ni6Si2", "space_group": "Im-3m", "property": "relaxed structure and formation energy", "method": {"name": "r²SCAN", "program": "dft", "known_error": "On alloys and other crystals with few anions or none in our tests, it missed measured formation enthalpies by 0.05 eV per atom and volumes by 1.5% on average. Its competing phases and elements may have used any of our builds. Put on one zero, their energies agreed within 0.13 meV per atom in nine of ten, but about one magnetic run in fifty ended in another state."}, "notes": ["A learned potential took the relaxation's first steps, and DFT finished it. No distortion of lower symmetry was looked for, except any that an order of spins or orbitals brings, so the crystal may be unstable against one.", "The hull is built from a list of measured and predicted phases of these elements, in the same method. Most of those were relaxed by a learned potential and then loosely by DFT, which in a few left the potential's cell as it was.", "In our tests the cohesive energies of 22 transition metals missed by 0.4 eV per atom on average, and a compound carries its elements' errors in proportion.", "The states at the Fermi level are averaged over about 0.1 eV.", "The formation energy is relative to ferromagnetic hcp Gd, ferromagnetic fcc Ni and diamond Si.", "Our list of phases has no other structure of this formula, so none was compared.", "r²SCAN can choose the wrong magnetic order in a metal."], "values": {"formation_energy_eV_per_atom": -0.583, "energy_above_hull_meV_per_atom": 0, "cohesive_energy_eV_per_atom": 5.07, "band_gap_eV": 0.0, "states_at_fermi_level_per_eV_per_atom": 0.32, "unenhanced_sommerfeld_coefficient_mJ_per_K2_per_mol_of_atoms": 0.76, "density_g_per_cm3": 8.69, "volume_Å3_per_atom": 15.3, "magnetic_order": "antiferromagnetic", "kind_of_order_is_decided_in_this_method": true, "net_moment_μB_per_formula_unit": 0.0, "dimensions_of_bonding": 3, "is_polar": false, "nearest_neighbours_Å": {"Ni–Si": 2.4, "Gd–Ni": 2.82}, "neighbours": {"Gd": "8 Ni (4 at 2.82 and 4 at 2.92 Å), 4 Si at 3.11 Å and 4 Gd at 3.55 Å", "Ni": "2 Si at 2.40 Å, 6 Ni (4 at 2.53 and 2 at 2.98 Å) and 4 Gd (2 at 2.82 and 2 at 2.92 Å)", "Si": "6 Ni at 2.40 Å and 6 Gd at 3.11 Å [icosahedron]"}, "lowest_mixture_of_other_formulas": [{"formula": "GdNi4Si", "space_group": "Cmmm", "share_of_atoms": 0.545, "formation_energy_eV_per_atom": -0.559, "structure_is_by_analogy": true}, {"formula": "Gd2Ni2Si", "space_group": "Immm", "share_of_atoms": 0.455, "formation_energy_eV_per_atom": -0.604, "structure_is_by_analogy": true}], "energy_above_that_mixture_meV_per_atom": -3}, "structure": {"cell": {"a": 8.763}, "sites": [["Gd", "12e", 0.2865, 0, 0], ["Ni", "24h", 0, 0.3299, 0.3299], ["Si", "8c", 0.25, 0.25, 0.25]], "relaxed_in": "r²SCAN", "before_relaxation": {"source": "a calculated one from the Materials Project", "space_group": "Im-3m", "cell": {"a": 8.829}, "sites": [["Gd", "12e", 0.2844, 0, 0], ["Ni", "24h", 0, 0.3309, 0.3309], ["Si", "8c", 0.25, 0.25, 0.25]]}}, "notes_on_the_results": {"notes": ["The relaxed crystal is itself among the listed phases, one from the Materials Project, and the Materials Project or the COD lists a sample in its space group."]}, "run_times": {"relaxation_and_ground_state": ["The learned potential PET-OMat, first guess at the structure, which DFT may not use (22 atoms): 10 s on 4 vCPUs (AMD EPYC).", "r²SCAN single point (22 atoms, 3×3×3 k-mesh, spin-polarised): 20 s on 4 vCPUs (AMD EPYC).", "r²SCAN single point, 16 runs (spin-polarised): from 11 s (22 atoms, 6×6×6 k-mesh, light settings) to 2.0 min (44 atoms, 108 k-points, light settings) on 16 vCPUs (AMD EPYC), summing to 14 min.", "r²SCAN relaxation, 2 runs (spin-polarised): 18 s (22 atoms, 5×5×5 k-mesh, 5 steps) and 1.9 min (44 atoms, 128 k-points, 4 steps) on 16 vCPUs (AMD EPYC).", "r²SCAN single point with band energies (44 atoms, 128 k-points, bands at 71 k-points, spin-polarised): 3.7 min on 16 vCPUs (AMD EPYC).", "Together these used 5.2 vCPU-hours."]}}